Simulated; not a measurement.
{"material": "amorphous SiO₂/largely crystalline HfO₂ with an oxide layer of 75% Al and 25% Eu", "family": "dipole layers between amorphous silica and largely crystalline hafnia", "design": {"dopant": "Eu", "codopant": "Al", "share": 75}, "added_cations_1e14_per_cm2": {"Al": 5.44, "Eu": 1.81}, "method": "Learned potentials made this structure. NEP89 quenched the two films, and PET-MAD relaxed them, and then, with every mass set to 25 u, melted the middle of the stack at 5000 K, held it at 3200 K for 4.5 ps, cooled it to 1400 K in 9 ps and then to 100 K, and relaxed it. r²SCAN in VASP at 420 eV (PAW, Γ point, dipole correction) then relaxed it for up to 12 steps, towards 0.12 eV/Å. Atoms tagged 0 stayed where the potentials put them, and those tagged 2 moved as one body. A threshold shift is the vacuum step of a blank, which is the same stack with a layer of HfO₂, less this stack's. The learned potential is poor for open 4f shells, so it melted Y in place of Eu, and only the DFT relaxation tells the two apart. There Eu is trivalent, with its 4f electrons held in the core, so their levels are left out of the gap. Our DFT code has no PAW file of Eu, Gd or Yb with 4f in the core, so VASP calculated these cells. The undoped ones are our DFT code's.", "check_against_measurements": "This method missed its check: for six elements, differences between mean shifts were 0.32 V off, where 0.25 was allowed and predicting no change gives 0.44. That supports a large change's direction, and not its size. The other quantities are unchecked. Measured with Al alone, in other stacks: +40 mV for each 10¹⁴/cm² (Suarez-Segovia et al., IEEE Electron Device Letters), and +0.12 V for 0.56 nm of its oxide (Zheng et al., IEEE Transactions on Electron Devices, 2022). No measured shift was compared for Eu.", "limits": "There is no silicon channel, gate metal or fixed charge, and the layer was put at the interface by hand. The potentials have no explicit long-range electrostatics. PET-MAD's energies favour large dipoles more than r²SCAN's do, so it probably exaggerates differences between layers. The slab's free faces can set its gap. The melt's height is fixed by an assumed volume for each oxide, which the added thickness mostly repeats.", "note": "This is one small glass. Its step scatters from glass to glass by 0.6 to 1.2 V, depending on the layer, so only the mean of many is a prediction. A state's shares are of its weight inside VASP's PAW spheres, and another division would give other shares.", "zero_of_the_shifts": "The blank only adds HfO₂ to HfO₂, which should shift nothing, yet its vacuum step lies 0.26 ± 0.05 V from that of the stack with no layer, for an unknown cause. So the zero of these shifts is unsure by about that much, and those from the blank were mostly more negative than the measured ones.", "threshold_shift_of_all_cells_V": {"mean": 0.061, "standard_error": 0.088, "cells": 125, "mean_from_the_stack_with_no_layer": 0.329}, "r2SCAN": {"vacuum_step_hafnia_less_silica_eV": -2.212, "slab_gap_eV": 3.889, "highest_filled_state_shares": {"O": 0.96, "Si": 0.0, "Hf": 0.03, "Al": 0.0, "Eu": 0.01}, "lowest_empty_state_shares": {"O": 0.12, "Si": 0.0, "Hf": 0.88, "Al": 0.0, "Eu": 0.0}, "threshold_shift_V": 1.664, "largest_force_left_eV_per_angstrom": 0.176, "dopants": {"Al": {"effective_coordination_number": 4.06, "oxygen_bond_angstrom": 1.77, "share_of_its_oxygens_on_Si": 0.41, "share_of_its_oxygens_on_Hf": 0.73}, "Eu": {"effective_coordination_number": 5.79, "oxygen_bond_angstrom": 2.34, "share_of_its_oxygens_on_Si": 0.55, "share_of_its_oxygens_on_Hf": 0.73}}, "Si_O_Si_bridges": 38, "oxygens_on_one_Si": 20, "O_O_bonds": 0}, "structure_from_the_learned_potentials": {"cell_angstrom": [10.5, 10.5, 29.0], "elements": "O O Si Si O O O O O Si O O O Si Si Si O O Si O Si O O Si O Si O Si O O O O O O O Si Si O Si O Si Si Si O O O Si Si O Si O O O O Si O O Si O O O O O O Si O O O O O Si O Hf O O O O Hf Hf Hf O O O O O Hf O Hf O Hf O O O O Hf Hf O O Hf O O O Hf Hf Hf O O O O Hf O O Hf O O Hf Hf O O O O O O O O Hf O Hf O O O O Hf O O O Hf Hf O Hf O O Hf O O O O Al O Eu O Al O O Al Al O Eu Al Al O O O O", "tags": "01011100010100111110101100111011011000000010000101000001101110110101001122121222111121212111222212121112122211222112112212211112111212212221121211111111111111111111", "positions_angstrom": [[4.548, 9.423, 6.373], [8.608, 6.357, 10.34], [1.286, 8.733, 8.982], [1.485, 0.943, 9.983], [8.762, 0.942, 17.945], [3.077, 1.046, 10.436], [8.358, 1.677, 8.543], [8.595, 7.397, 7.836], [8.01, 4.345, 7.648], [4.925, 6.927, 10.178], [7.079, 8.586, 5.883], [0.609, 1.648, 11.117], [4.397, 6.359, 8.76], [4.321, 5.8, 7.263], [4.02, 8.644, 12.329], [1.732, 9.68, 14.078], [8.772, 8.689, 10.183], [5.344, 4.675, 15.277], [9.976, 5.403, 15.182], [0.946, 1.65, 8.525], [9.356, 7.401, 9.277], [2.76, 8.645, 8.294], [5.844, 1.306, 9.769], [2.648, 1.977, 15.331], [8.089, 6.135, 5.657], [7.242, 4.876, 6.304], [8.267, 2.628, 12.076], [4.318, 1.911, 9.852], [5.305, 9.589, 12.568], [6.336, 0.711, 5.401], [3.862, 7.968, 10.852], [5.25, 5.692, 11.231], [6.229, 2.314, 7.44], [6.468, 7.305, 15.084], [7.369, 7.637, 12.507], [0.662, 1.818, 6.914], [0.393, 9.435, 6.307], [3.767, 2.085, 8.375], [6.037, 2.273, 5.843], [2.039, 2.406, 6.338], [8.977, 3.139, 8.112], [6.831, 1.205, 8.441], [9.213, 10.122, 14.277], [0.237, 0.528, 6.008], [6.647, 10.227, 7.82], [4.456, 2.57, 5.702], [3.451, 2.866, 6.958], [7.7, 7.661, 10.927], [1.895, 8.942, 5.865], [4.353, 4.405, 11.76], [9.952, 2.892, 6.829], [6.951, 3.549, 5.331], [3.434, 4.455, 7.24], [9.718, 8.455, 5.714], [8.378, 7.651, 6.249], [4.311, 3.352, 10.554], [2.957, 4.941, 12.279], [3.227, 8.516, 6.72], [8.562, 8.95, 15.144], [1.068, 5.482, 14.75], [0.166, 9.749, 13.701], [3.613, 6.975, 6.393], [2.067, 0.519, 14.928], [5.289, 3.774, 12.923], [6.135, 9.835, 6.323], [9.724, 3.754, 9.385], [0.512, 7.299, 9.159], [6.326, 7.709, 10.051], [0.296, 9.447, 7.92], [5.799, 5.492, 6.697], [8.916, 4.226, 17.618], [1.282, 9.822, 10.15], [1.468, 0.164, 22.139], [5.303, 8.918, 21.66], [4.128, 7.092, 19.446], [0.1, 0.167, 23.612], [9.139, 1.194, 14.85], [9.305, 1.913, 23.239], [1.467, 7.164, 22.138], [9.305, 8.912, 23.242], [3.635, 2.291, 19.302], [6.69, 0.115, 15.57], [2.658, 9.449, 12.777], [1.441, 5.409, 17.956], [5.348, 7.166, 23.618], [6.538, 9.077, 14.098], [8.16, 0.163, 23.667], [5.532, 5.674, 19.465], [2.58, 1.914, 21.855], [0.156, 5.354, 19.526], [6.461, 0.15, 19.998], [6.873, 2.487, 14.566], [0.1, 7.166, 23.612], [8.159, 3.664, 23.666], [4.052, 8.912, 23.243], [6.716, 7.164, 22.144], [8.979, 5.702, 18.341], [0.052, 5.419, 21.655], [7.696, 1.717, 16.386], [7.828, 1.914, 21.856], [4.646, 9.228, 15.279], [8.963, 8.655, 18.505], [5.496, 1.988, 19.526], [1.467, 3.664, 22.138], [5.168, 8.755, 19.512], [8.159, 7.163, 23.669], [5.348, 0.165, 23.617], [7.829, 5.415, 21.855], [9.996, 6.781, 16.113], [5.02, 0.005, 16.752], [7.83, 8.913, 21.856], [5.348, 3.665, 23.618], [4.052, 5.413, 23.244], [4.075, 10.005, 18.42], [4.301, 1.782, 15.469], [4.053, 1.912, 23.245], [9.918, 3.186, 11.244], [6.638, 7.254, 20.062], [0.053, 8.918, 21.655], [5.302, 5.418, 21.661], [1.191, 8.494, 17.792], [0.1, 3.665, 23.61], [2.907, 3.664, 23.666], [0.874, 7.144, 20.061], [0.303, 4.244, 12.538], [10.079, 1.537, 19.644], [6.351, 3.728, 19.986], [6.717, 0.163, 22.145], [6.503, 9.21, 17.892], [1.365, 3.72, 19.986], [7.549, 3.576, 17.169], [2.908, 0.163, 23.667], [1.455, 7.016, 16.618], [0.052, 1.918, 21.653], [2.581, 8.914, 21.852], [1.113, 0.279, 19.814], [9.304, 5.413, 23.24], [6.716, 3.664, 22.144], [5.301, 1.919, 21.66], [2.583, 3.598, 18.299], [2.04, 8.352, 15.017], [2.907, 7.163, 23.665], [0.178, 8.95, 19.449], [2.58, 5.414, 21.854], [9.069, 0.002, 20.19], [9.648, 3.42, 18.857], [6.229, 6.208, 17.626], [5.212, 3.098, 14.558], [2.088, 2.448, 16.782], [6.679, 5.718, 13.608], [2.54, 3.109, 14.221], [4.911, 5.582, 16.655], [4.235, 7.365, 13.355], [6.031, 1.559, 17.63], [1.748, 4.462, 13.421], [7.886, 10.07, 18.868], [9.87, 4.177, 16.292], [7.922, 7.513, 16.895], [7.936, 1.691, 13.429], [3.768, 7.782, 14.957], [8.018, 10.406, 13.136], [8.684, 5.38, 14.26], [3.538, 6.638, 16.241], [4.266, 4.614, 18.025]]}, "structure_after_r2SCAN": {"cell_angstrom": [10.5, 10.5, 29.0], "elements": "O O Si Si O O O O O Si O O O Si Si Si O O Si O Si O O Si O Si O Si O O O O O O O Si Si O Si O Si Si Si O O O Si Si O Si O O O O Si O O Si O O O O O O Si O O O O O Si O Hf O O O O Hf Hf Hf O O O O O Hf O Hf O Hf O O O O Hf Hf O O Hf O O O Hf Hf Hf O O O O Hf O O Hf O O Hf Hf O O O O O O O O Hf O Hf O O O O Hf O O O Hf Hf O Hf O O Hf O O O O Al O Eu O Al O O Al Al O Eu Al Al O O O O", "tags": "01011100010100111110101100111011011000000010000101000001101110110101001122121222111121212111222212121112122211222112112212211112111212212221121211111111111111111111", "positions_angstrom": [[4.548, 9.423, 6.373], [8.617, 6.38, 10.351], [1.286, 8.733, 8.982], [1.478, 0.936, 9.98], [8.904, 0.972, 17.936], [3.07, 1.046, 10.433], [8.358, 1.677, 8.543], [8.595, 7.397, 7.836], [8.01, 4.345, 7.648], [4.955, 6.925, 10.168], [7.079, 8.586, 5.883], [0.604, 1.646, 11.119], [4.397, 6.359, 8.76], [4.321, 5.8, 7.263], [4.114, 8.685, 12.311], [1.853, 9.681, 14.098], [8.793, 8.718, 10.161], [5.44, 4.645, 15.292], [10.147, 5.446, 15.184], [0.946, 1.65, 8.525], [9.362, 7.408, 9.268], [2.76, 8.645, 8.294], [5.845, 1.297, 9.768], [2.741, 1.98, 15.326], [8.089, 6.135, 5.657], [7.242, 4.876, 6.304], [8.35, 2.7, 12.117], [4.32, 1.9, 9.848], [5.399, 9.638, 12.554], [6.336, 0.711, 5.401], [3.914, 7.98, 10.854], [5.312, 5.681, 11.204], [6.229, 2.314, 7.44], [6.498, 7.334, 15.07], [7.413, 7.689, 12.498], [0.662, 1.818, 6.914], [0.393, 9.435, 6.307], [3.767, 2.085, 8.375], [6.037, 2.273, 5.843], [2.039, 2.406, 6.338], [8.977, 3.139, 8.112], [6.831, 1.205, 8.441], [9.321, 10.115, 14.258], [0.237, 0.528, 6.008], [6.647, 10.227, 7.82], [4.456, 2.57, 5.702], [3.451, 2.866, 6.958], [7.723, 7.702, 10.911], [1.895, 8.942, 5.865], [4.422, 4.393, 11.75], [9.952, 2.892, 6.829], [6.951, 3.549, 5.331], [3.434, 4.455, 7.24], [9.718, 8.455, 5.714], [8.378, 7.651, 6.249], [4.341, 3.338, 10.554], [3.043, 4.956, 12.282], [3.227, 8.516, 6.72], [8.654, 8.925, 15.088], [1.222, 5.513, 14.724], [0.286, 9.745, 13.72], [3.613, 6.975, 6.393], [2.165, 0.502, 14.989], [5.354, 3.75, 12.916], [6.135, 9.835, 6.323], [9.741, 3.763, 9.376], [0.512, 7.299, 9.159], [6.346, 7.729, 10.046], [0.296, 9.447, 7.92], [5.799, 5.492, 6.697], [9.107, 4.234, 17.604], [1.276, 9.815, 10.157], [1.626, 0.223, 22.113], [5.46, 8.978, 21.634], [4.293, 7.152, 19.447], [0.257, 0.227, 23.586], [9.257, 1.184, 14.854], [9.462, 1.973, 23.213], [1.625, 7.223, 22.112], [9.462, 8.972, 23.216], [3.794, 2.349, 19.3], [6.822, 0.122, 15.575], [2.761, 9.486, 12.782], [1.61, 5.449, 17.952], [5.506, 7.226, 23.592], [6.621, 9.098, 14.071], [8.317, 0.223, 23.641], [5.672, 5.72, 19.456], [2.737, 1.973, 21.829], [0.333, 5.402, 19.504], [6.624, 0.214, 19.988], [6.996, 2.496, 14.582], [0.258, 7.226, 23.586], [8.317, 3.724, 23.64], [4.21, 8.972, 23.217], [6.874, 7.224, 22.118], [9.152, 5.707, 18.34], [0.21, 5.479, 21.628], [7.826, 1.724, 16.384], [7.985, 1.974, 21.829], [4.756, 9.276, 15.277], [9.113, 8.695, 18.544], [5.648, 2.041, 19.5], [1.625, 3.724, 22.112], [5.326, 8.808, 19.507], [8.317, 7.222, 23.642], [5.506, 0.225, 23.59], [7.986, 5.474, 21.828], [10.19, 6.812, 16.13], [5.16, 0.028, 16.748], [7.988, 8.973, 21.83], [5.506, 3.725, 23.592], [4.209, 5.473, 23.218], [4.238, 10.064, 18.438], [4.401, 1.789, 15.44], [4.21, 1.972, 23.218], [9.978, 3.22, 11.23], [6.791, 7.295, 20.045], [0.211, 8.978, 21.629], [5.459, 5.478, 21.634], [1.321, 8.514, 17.775], [0.257, 3.725, 23.584], [3.065, 3.724, 23.64], [1.028, 7.192, 20.052], [0.372, 4.266, 12.528], [10.243, 1.568, 19.633], [6.502, 3.774, 19.975], [6.875, 0.222, 22.118], [6.648, 9.259, 17.902], [1.546, 3.793, 19.987], [7.737, 3.586, 17.16], [3.065, 0.223, 23.64], [1.636, 7.042, 16.604], [0.21, 1.978, 21.627], [2.739, 8.974, 21.826], [1.268, 0.314, 19.804], [9.462, 5.473, 23.214], [6.874, 3.724, 22.118], [5.459, 1.979, 21.634], [2.73, 3.633, 18.298], [2.197, 8.35, 15.017], [3.064, 7.223, 23.639], [0.344, 8.989, 19.429], [2.737, 5.474, 21.827], [9.217, 0.07, 20.2], [9.867, 3.436, 18.828], [6.366, 6.207, 17.624], [5.335, 3.082, 14.55], [2.234, 2.486, 16.79], [6.786, 5.698, 13.574], [2.55, 3.07, 14.192], [5.048, 5.586, 16.656], [4.367, 7.412, 13.336], [6.157, 1.602, 17.606], [1.829, 4.46, 13.397], [8.044, 10.118, 18.874], [10.056, 4.204, 16.279], [8.07, 7.523, 16.879], [8.059, 1.707, 13.44], [3.943, 7.793, 14.957], [8.125, 10.43, 13.126], [8.81, 5.458, 14.327], [3.696, 6.653, 16.241], [4.396, 4.66, 18.05]]}, "run_times": ["melt and quench of 2 cells with the learned potential PET-MAD, 64 runs (164 atoms): 3,118 to 6,490 s each on 4 vCPUs (AMD EPYC).", "r²SCAN relaxation in VASP, 128 runs (164 atoms): 824 to 10,440 s each on 16 vCPUs (AMD EPYC, Intel Xeon).", "HSE06 single point in VASP, 4 runs (164 atoms): 1,146 to 2,116 s each on 16 vCPUs (AMD EPYC)."]}